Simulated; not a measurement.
{"formula": "Sc3Fe2RhGe3", "space_group": "Amm2", "property": "relaxed structure and formation energy", "method": {"name": "r²SCAN", "program": "dft", "known_error": "On magnetic metals in our tests, it missed measured formation enthalpies by 0.08 eV per atom and volumes by 2% on average. Its competing phases and elements may have used any of our builds. Put on one zero, their energies agreed within 0.13 meV per atom in nine of ten, but about one magnetic run in fifty ended in another state."}, "notes": ["A learned potential took the relaxation's first steps, and DFT finished it. No distortion of lower symmetry was looked for, except any that an order of spins or orbitals brings, so the crystal may be unstable against one.", "The hull is built from a list of measured and predicted phases of these elements, in the same method. Most of those were relaxed by a learned potential and then loosely by DFT, which in a few left the potential's cell as it was.", "In our tests the cohesive energies of 22 transition metals missed by 0.4 eV per atom on average, and a compound carries its elements' errors in proportion.", "The states at the Fermi level are averaged over about 0.1 eV.", "A label such as Sc1 counts that element's sites, in the structure's order.", "The formation energy is relative to hcp Sc (ferromagnetic in r²SCAN, unlike the real metal; the moments lower that metal by about 40 meV per Sc atom), ferromagnetic bcc Fe, fcc Rh and diamond Ge.", "Our list of phases has no other structure of this formula, so none was compared.", "r²SCAN puts the magnetic metals Cr, Fe and Co too low in energy beside many of their compounds, so one that has been made can seem unstable, most of all where that element is among its competing phases. In our tests, the formation energies of CoSb, Co₂P, Zr₂Co, HfCo₂, FeGe, FeSi and Cr₃Si lay about 0.1 to 0.2 eV per atom above measured ones, but those of Pt's alloys with Cr or Fe (CrPt₃, FePt, FePt₃ and Fe₃Pt) lay about as far below.", "r²SCAN can give a metal moments that are too large, or that the real one lacks, and can choose the wrong order."], "caution": "Some of these results are doubtful; see the notes after them.", "values": {"formation_energy_eV_per_atom": -0.715, "energy_above_hull_meV_per_atom": 34, "cohesive_energy_eV_per_atom": 4.99, "band_gap_eV": 0.0, "states_at_fermi_level_per_eV_per_atom": 0.42, "unenhanced_sommerfeld_coefficient_mJ_per_K2_per_mol_of_atoms": 0.98, "density_g_per_cm3": 6.44, "volume_Å3_per_atom": 16.25, "magnetic_order": "antiferromagnetic", "kind_of_order_is_decided_in_this_method": true, "net_moment_μB_per_formula_unit": 0.0, "dimensions_of_bonding": 3, "is_polar": true, "nearest_neighbours_Å": {"Fe–Ge": 2.49, "Rh–Ge": 2.53, "Sc–Ge": 2.75}, "neighbours": {"Sc1": "5 Ge (4 at 2.76 and 1 at 2.81 Å), 2 Rh at 2.90 Å, 4 Fe at 3.14 Å and 4 Sc (2 at 3.37 and 2 at 3.49 Å)", "Sc2": "5 Ge (4 at 2.75 and 1 at 2.83 Å), 4 Fe (2 at 2.93 and 2 at 3.11 Å), 2 Rh at 3.07 Å and 4 Sc (1 at 3.37, 2 at 3.46 and 1 at 3.49 Å)", "Fe": "4 Ge (2 at 2.49, 1 at 2.54 and 1 at 2.55 Å), 1 Rh at 2.80 Å, 1 Fe at 2.82 Å and 6 Sc (2 at 2.93, 2 at 3.11 and 2 at 3.14 Å)", "Rh": "4 Ge (2 at 2.53 and 2 at 2.63 Å), 2 Fe at 2.80 Å and 6 Sc (2 at 2.90 and 4 at 3.07 Å)", "Ge1": "4 Fe at 2.49 Å, 2 Rh at 2.53 Å and 3 Sc (1 at 2.81 and 2 at 2.83 Å)", "Ge2": "2 Fe at 2.54 and 2.55 Å, 1 Rh at 2.63 Å and 6 Sc (4 at 2.75 and 2 at 2.76 Å)"}, "shortest_distances_of_other_pairs_Å": {"Rh–Rh": 3.81, "Ge–Ge": 3.81}, "lowest_mixture_of_other_formulas": [{"formula": "ScGe", "space_group": "Cmcm", "share_of_atoms": 0.444, "formation_energy_eV_per_atom": -0.895, "structure_is_from": "the Materials Project"}, {"formula": "ScRhGe", "space_group": "P-62m", "share_of_atoms": 0.333, "formation_energy_eV_per_atom": -1.055, "structure_is_from": "the Materials Project"}, {"formula": "Fe", "share_of_atoms": 0.222}], "energy_above_that_mixture_meV_per_atom": 34}, "structure": {"cell": {"a": 3.813, "b": 11.516, "c": 6.661}, "sites": [["Sc", "2a", 0, 0, 0], ["Sc", "4d", 0, 0.2086, 0.3537], ["Fe", "4e", 0.5, 0.1225, 0.6907], ["Rh", "2b", 0.5, 0, 0.3284], ["Ge", "2a", 0, 0, 0.5782], ["Ge", "4e", 0.5, 0.1689, 0.0635]], "relaxed_in": "r²SCAN", "before_relaxation": {"source": "a calculated one from the Open Quantum Materials Database", "space_group": "Amm2", "cell": {"a": 3.842, "b": 11.284, "c": 6.694}, "sites": [["Sc", "2a", 0, 0, 0], ["Sc", "4d", 0, 0.2072, 0.3654], ["Fe", "4e", 0.5, 0.1152, 0.7031], ["Rh", "2b", 0.5, 0, 0.3351], ["Ge", "2a", 0, 0, 0.5883], ["Ge", "4e", 0.5, 0.1716, 0.0729]]}}, "notes_on_the_results": {"notes": ["Against the structure on which the magnetic orders were first compared, the lowest one's relaxation strains the crystal by up to 1.8% and shifts atoms by up to 0.12 Å."]}, "run_times": {"relaxation_and_ground_state": ["The learned potential PET-OMat, first guess at the structure, which DFT may not use (9 atoms): 17 s on 4 vCPUs (AMD EPYC).", "r²SCAN single point (9 atoms, 60 k-points, spin-polarised): 17 s on 4 vCPUs (AMD EPYC).", "r²SCAN relaxation, 4 runs (spin-polarised): from 24 s (9 atoms, 288 k-points, 6 steps) to 63 s (18 atoms, 144 k-points, 6 steps) on 16 vCPUs (AMD EPYC), summing to 3.4 min.", "r²SCAN single point, 4 runs (9 atoms, light settings): from 15 s (300 k-points) to 29 s (360 k-points, spin-polarised) on 4 vCPUs (AMD EPYC), summing to 97 s.", "r²SCAN single point, 10 runs (spin-polarised): from 20 s (18 atoms, 144 k-points, light settings) to 70 s (36 atoms, 72 k-points, light settings) on 16 vCPUs (AMD EPYC), summing to 5.7 min.", "r²SCAN single point, 2 runs (spin-polarised, light settings): 37 s (9 atoms, 300 k-points) and 54 s (18 atoms, 150 k-points) on 16 vCPUs (AMD EPYC).", "r²SCAN single point with band energies (18 atoms, 324 k-points, bands at 150 k-points, spin-polarised): 86 s on 16 vCPUs (AMD EPYC).", "Together these used 3.4 vCPU-hours."]}}